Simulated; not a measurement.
{"material": "amorphous LaYO₃ on monolayer WS₂", "family": "amorphous insulators on monolayer channels", "design": {"channel": "WS2", "host": "Y", "guest": "La", "share": 0.5, "nitrogen": 0}, "what": "one periodic stack of partly crystallised LaYO₃ and monolayer WS₂, with two interfaces", "formula": "La21W12Y21H8O67S24", "method": "A stack is periodic, with one perfect trigonal prismatic sheet of 12 formula units between the two faces of a film of the insulator. The film was melted and quenched alone by the learned potential PET-MAD, with every mass set to 25 u, and four hydrogens on each face, which extra anions balance (two H₂O in an oxide). Restraints kept it within 21 Å, the anions apart, and each hydrogen on an anion near its face. That potential, with D3's dispersion, laid the sheet on the film and set the stack's height. Then r²SCAN+rVV10 relaxed its atoms for up to about eight steps at Γ, and r²SCAN at one other k-point lined up the sheet and the film's middle by the potentials at their atoms. The insulator's edges are medians over 6 cells of the glass alone, which PET-MAD quenched and r²SCAN relaxed. They are from PBE0 with 1/ε∞ of exact exchange, in one snapshot of PET-MAD's zero-point and 300 K vibrations. The sheet is cut from the 2H crystal, as r²SCAN+rVV10 relaxes that. Its edges are the free sheet's in HSE06, each moved as spin–orbit coupling moves r²SCAN's. The code is our DFT code, but for the crystal, the spin–orbit shifts and the glass's ε∞, which are VASP's.", "check_against_measurements": {"summary": "This method failed its check, against 20 barriers for holes by photoemission on MoS₂ and WS₂ of one or more layers. A change of insulator was 1.31 eV off (root mean square), where 0.5 was allowed and predicting no change gives 1.28. The values were 1.0 eV off, and the worst, one each of TiO₂ and ZnO, 2.5 eV. Three changes of channel on silica were 0.95 eV off, against 0.57. Six conduction edges by internal photoemission were from 0.4 eV too low to 1.4 eV too high. These figures are from before hydrogen was tethered to the anions in the melt. The channel's gap, which the barrier for electrons subtracts, is unchecked, as are the density, the permittivity and the bonds.", "properties": {}}, "caveats": ["The barriers rest on the dipoles of the film's faces, which the potential and the assumed amount of hydrogen set, and the standard errors leave that out. The potential feels no long-range field, and nothing keeps a film unpolarised. So a stack's barriers are for the film's middle, between faces whose own can differ by 2 eV. An insulator that is grown on a sheet may meet it quite differently, and its screening of the sheet's gap isn't included.", "A stack has a gap if r²SCAN gives it over 0.3 eV at its one k-point. The others are averaged in, and the mean is unsound if they are the majority.", "By our own rule, a cell is partly crystallised if its cations' strongest Bragg peak is over half a perfect crystal's. Glassy ones have 0.15 to 0.4 of it, and some lie between.", "The hybrid's gaps of these glasses can miss those of real films by about 2 eV either way. Silica's is 9.9 eV against a measured 8.9 (Afanas'ev and Stesmans, 2000).", "The quick quench leaves defects in some films, such as molecules of water, or silicon with under four anions."], "against_photoemission": "This very pair wasn't compared. In the check's Y₂O₃ on monolayer WS₂, the barrier for holes is 1.40 eV below one group's measured value. This design may miss by another amount.", "this_stack": {"electron_barrier_ev": 3.255, "hole_barrier_ev": 0.041, "r2scan_gap_at_one_k_point_ev": 1.181}, "mean_of_all_stacks": {"electron_barrier_ev": 3.255, "hole_barrier_ev": 0.04, "percent_with_a_gap": 100.0}, "partly_crystallised": true, "strongest_bragg_peak_of_the_cations": 0.836, "closest_pair_across_without_hydrogen": {"atoms": "S–O", "angstrom": 2.8}, "hydrogens_on_no_anion": 0, "quench_ps": 15.3, "structure_from_learned_potential": {"lattice_angstrom": [[10.97, 0.0, 0.0], [-5.485, 9.5, 0.0], [0.0, 0.0, 24.636]], "sites_fractional": [["W", 0.1492, 0.656, 0.0712], ["S", 0.8163, 0.3217, 0.0091], ["S", 0.8159, 0.3244, 0.1349], ["W", 0.3156, 0.9892, 0.0713], ["S", 0.9842, 0.6556, 0.0067], ["S", 0.9824, 0.6569, 0.1341], ["W", 0.1501, 0.1566, 0.0708], ["S", 0.8167, 0.824, 0.0062], ["S", 0.8174, 0.8219, 0.1327], ["W", 0.3153, 0.488, 0.0714], ["S", 0.9833, 0.1578, 0.0074], ["S", 0.9832, 0.1545, 0.135], ["W", 0.4822, 0.8238, 0.0718], ["S", 0.147, 0.4868, 0.0093], ["S", 0.1502, 0.4902, 0.1353], ["W", 0.4822, 0.3245, 0.0701], ["S", 0.1513, 0.9907, 0.0071], ["S", 0.1487, 0.9891, 0.1344], ["W", 0.6506, 0.6567, 0.0698], ["S", 0.3154, 0.3237, 0.0067], ["S", 0.3164, 0.3229, 0.1345], ["W", 0.8176, 0.9898, 0.0706], ["S", 0.4811, 0.6562, 0.0088], ["S", 0.4844, 0.6573, 0.1338], ["W", 0.649, 0.1561, 0.0715], ["S", 0.3164, 0.8234, 0.0082], ["S", 0.3151, 0.8226, 0.135], ["W", 0.8159, 0.4908, 0.0708], ["S", 0.4829, 0.1557, 0.0075], ["S", 0.4816, 0.1581, 0.1335], ["W", 0.9837, 0.8228, 0.0699], ["S", 0.6499, 0.4894, 0.0062], ["S", 0.6484, 0.491, 0.1336], ["W", 0.9828, 0.3213, 0.0726], ["S", 0.6481, 0.9901, 0.0089], ["S", 0.6518, 0.9899, 0.1342], ["O", 0.2482, 0.9508, 0.8746], ["O", 0.1448, 0.6401, 0.4114], ["O", 0.7321, 0.0417, 0.47], ["La", 0.125, 0.699, 0.8557], ["O", 0.3056, 0.3767, 0.772], ["La", 0.3484, 0.6852, 0.3618], ["O", 0.3226, 0.2583, 0.3999], ["La", 0.0073, 0.3254, 0.3363], ["O", 0.8363, 0.7465, 0.7011], ["O", 0.7594, 0.871, 0.2497], ["La", 0.5824, 0.8022, 0.4979], ["O", 0.6971, 0.0261, 0.7099], ["O", 0.7187, 0.4639, 0.2581], ["O", 0.5843, 0.8051, 0.3886], ["O", 0.5334, 0.5672, 0.696], ["O", 0.9699, 0.9628, 0.6138], ["O", 0.6143, 0.1978, 0.4192], ["La", 0.4763, 0.7422, 0.8867], ["O", 0.1474, 0.8813, 0.451], ["La", 0.8021, 0.3555, 0.8066], ["O", 0.2491, 0.4498, 0.3604], ["Y", 0.3968, 0.8879, 0.6051], ["O", 0.5327, 0.4423, 0.5926], ["O", 0.1933, 0.2045, 0.8717], ["O", 0.5109, 0.9998, 0.2445], ["La", 0.3939, 0.5531, 0.615], ["O", 0.6204, 0.1101, 0.8266], ["O", 0.2444, 0.6325, 0.9092], ["La", 0.0337, 0.4848, 0.5827], ["O", 0.2535, 0.984, 0.5942], ["Y", 0.9381, 0.469, 0.4501], ["Y", 0.2423, 0.7512, 0.4874], ["Y", 0.4063, 0.3308, 0.8447], ["O", 0.8384, 0.756, 0.3303], ["O", 0.3087, 0.8623, 0.6867], ["Y", 0.1191, 0.0179, 0.8175], ["O", 0.4564, 0.2111, 0.2882], ["Y", 0.9371, 0.0813, 0.4495], ["O", 0.0264, 0.6319, 0.5155], ["O", 0.1528, 0.8593, 0.7702], ["O", 0.9155, 0.4737, 0.3589], ["O", 0.5644, 0.5181, 0.3422], ["Y", 0.1002, 0.1888, 0.5891], ["La", 0.3519, 0.0919, 0.4376], ["La", 0.0876, 0.6293, 0.7217], ["O", 0.3964, 0.5151, 0.8653], ["O", 0.0999, 0.1128, 0.5078], ["O", 0.9205, 0.5948, 0.7937], ["Y", 0.3882, 0.6019, 0.7639], ["Y", 0.6694, 0.6281, 0.2676], ["O", 0.9431, 0.2361, 0.6251], ["O", 0.4316, 0.5272, 0.2551], ["La", 0.6484, 0.036, 0.3688], ["Y", 0.4478, 0.3386, 0.7203], ["O", 0.8322, 0.8483, 0.4663], ["La", 0.0765, 0.2975, 0.7309], ["O", 0.8062, 0.3701, 0.5268], ["O", 0.9404, 0.4495, 0.8891], ["O", 0.6985, 0.9673, 0.8924], ["Y", 0.7637, 0.6699, 0.7846], ["O", 0.3926, 0.9389, 0.3654], ["O", 0.1346, 0.9611, 0.3215], ["O", 0.5628, 0.8023, 0.5986], ["O", 0.7855, 0.668, 0.5703], ["Y", 0.325, 0.9791, 0.2898], ["Y", 0.3342, 0.3324, 0.3148], ["Y", 0.7469, 0.2142, 0.6631], ["O", 0.2397, 0.5334, 0.6874], ["Y", 0.9632, 0.9939, 0.2981], ["La", 0.0347, 0.7429, 0.3677], ["O", 0.3614, 0.6521, 0.4592], ["O", 0.1968, 0.7305, 0.2913], ["O", 0.6077, 0.3137, 0.6739], ["O", 0.1132, 0.2183, 0.2841], ["Y", 0.6387, 0.2473, 0.2379], ["Y", 0.4396, 0.2106, 0.5988], ["O", 0.6097, 0.4311, 0.7959], ["O", 0.6062, 0.7477, 0.7976], ["O", 0.4901, 0.2435, 0.5122], ["O", 0.0249, 0.0605, 0.7395], ["La", 0.678, 0.383, 0.3556], ["Y", 0.6611, 0.4834, 0.5149], ["Y", 0.7346, 0.5553, 0.6467], ["O", 0.3677, 0.7788, 0.8114], ["O", 0.0186, 0.317, 0.4374], ["La", 0.7568, 0.8833, 0.6567], ["O", 0.3516, 0.1555, 0.7778], ["Y", 0.6956, 0.6853, 0.4032], ["O", 0.8968, 0.8654, 0.8305], ["Y", 0.6403, 0.1547, 0.5096], ["O", 0.945, 0.5715, 0.6457], ["O", 0.8977, 0.3621, 0.7241], ["O", 0.2128, 0.4016, 0.5554], ["O", 0.4483, 0.9333, 0.5076], ["O", 0.5802, 0.1116, 0.5991], ["La", 0.1357, 0.386, 0.8758], ["La", 0.9948, 0.8426, 0.5304], ["La", 0.1261, 0.9574, 0.68], ["O", 0.2626, 0.6775, 0.5739], ["O", 0.9479, 0.2324, 0.8159], ["O", 0.7495, 0.2222, 0.3036], ["La", 0.789, 0.9938, 0.8012], ["O", 0.7843, 0.5492, 0.4335], ["La", 0.4104, 0.9776, 0.7685], ["O", 0.5442, 0.5662, 0.4738], ["O", 0.27, 0.2237, 0.6534], ["O", 0.1478, 0.5185, 0.7954], ["La", 0.2833, 0.4091, 0.4593], ["O", 0.8912, 0.0763, 0.3621], ["H", 0.5215, 0.9353, 0.2211], ["H", 0.1456, 0.6748, 0.2605], ["H", 0.735, 0.9082, 0.2189], ["H", 0.3852, 0.5235, 0.2216], ["H", 0.6326, 0.0787, 0.8622], ["H", 0.9007, 0.4351, 0.9249], ["H", 0.7688, 0.0028, 0.9204], ["H", 0.2714, 0.9912, 0.9103]]}, "structure_after_r2scan": {"lattice_angstrom": [[10.97, 0.0, 0.0], [-5.485, 9.5, 0.0], [0.0, 0.0, 24.636]], "sites_fractional": [["W", 0.1188, 0.6475, 0.0671], ["S", 0.7847, 0.3131, 0.0044], ["S", 0.7859, 0.3158, 0.1306], ["W", 0.2847, 0.9807, 0.0678], ["S", 0.953, 0.6478, 0.0027], ["S", 0.9516, 0.6485, 0.1306], ["W", 0.119, 0.1481, 0.0672], ["S", 0.7858, 0.814, 0.0017], ["S", 0.7859, 0.8136, 0.1287], ["W", 0.2842, 0.4803, 0.0677], ["S", 0.9537, 0.1498, 0.0028], ["S", 0.951, 0.1453, 0.1308], ["W", 0.4508, 0.815, 0.0674], ["S", 0.1189, 0.4804, 0.004], ["S", 0.1188, 0.4814, 0.1318], ["W", 0.4518, 0.3162, 0.0667], ["S", 0.1201, 0.9826, 0.0032], ["S", 0.1171, 0.9804, 0.131], ["W", 0.6188, 0.6477, 0.066], ["S", 0.2845, 0.315, 0.0033], ["S", 0.2853, 0.3141, 0.1313], ["W", 0.7855, 0.9807, 0.0655], ["S", 0.4494, 0.6468, 0.0044], ["S", 0.4531, 0.6488, 0.1304], ["W", 0.6173, 0.1469, 0.0676], ["S", 0.2844, 0.8147, 0.0035], ["S", 0.284, 0.8136, 0.1315], ["W", 0.7852, 0.4822, 0.0669], ["S", 0.4513, 0.1476, 0.0036], ["S", 0.4512, 0.1502, 0.1308], ["W", 0.9529, 0.8146, 0.0661], ["S", 0.6187, 0.4808, 0.0023], ["S", 0.6188, 0.4829, 0.1303], ["W", 0.9529, 0.3141, 0.068], ["S", 0.616, 0.9815, 0.0036], ["S", 0.6217, 0.9805, 0.13], ["O", 0.249, 0.9523, 0.8766], ["O", 0.1539, 0.6385, 0.413], ["O", 0.7472, 0.0453, 0.4738], ["La", 0.1428, 0.7044, 0.8547], ["O", 0.3215, 0.3967, 0.7778], ["La", 0.3592, 0.688, 0.3644], ["O", 0.3398, 0.2627, 0.4002], ["La", 0.0181, 0.3283, 0.3377], ["O", 0.8481, 0.7462, 0.7018], ["O", 0.776, 0.8735, 0.2475], ["La", 0.5952, 0.8042, 0.5006], ["O", 0.705, 0.0353, 0.7115], ["O", 0.7261, 0.4683, 0.2533], ["O", 0.5961, 0.8083, 0.3903], ["O", 0.5373, 0.5732, 0.695], ["O", 0.9812, 0.9668, 0.6143], ["O", 0.6339, 0.2091, 0.4237], ["La", 0.4937, 0.7367, 0.8832], ["O", 0.1591, 0.8827, 0.4524], ["La", 0.8143, 0.3581, 0.8117], ["O", 0.2591, 0.4513, 0.3613], ["Y", 0.4094, 0.892, 0.608], ["O", 0.5388, 0.4441, 0.5925], ["O", 0.2048, 0.2011, 0.8737], ["O", 0.491, 0.0064, 0.2295], ["La", 0.4022, 0.5571, 0.6132], ["O", 0.6266, 0.11, 0.8305], ["O", 0.2637, 0.6395, 0.913], ["La", 0.0444, 0.4849, 0.5828], ["O", 0.2662, 0.9879, 0.5987], ["Y", 0.9462, 0.4687, 0.4513], ["Y", 0.2539, 0.7531, 0.4891], ["Y", 0.4187, 0.3312, 0.8448], ["O", 0.8487, 0.7576, 0.331], ["O", 0.32, 0.8521, 0.69], ["Y", 0.1217, 0.0172, 0.8184], ["O", 0.4647, 0.2164, 0.2895], ["Y", 0.9517, 0.0844, 0.4508], ["O", 0.0368, 0.6347, 0.5167], ["O", 0.1596, 0.8611, 0.7711], ["O", 0.9229, 0.4728, 0.359], ["O", 0.5746, 0.5215, 0.3427], ["Y", 0.109, 0.1914, 0.5899], ["La", 0.363, 0.0956, 0.442], ["La", 0.0836, 0.6266, 0.7207], ["O", 0.4156, 0.5032, 0.8826], ["O", 0.1168, 0.1182, 0.5081], ["O", 0.9296, 0.5976, 0.7965], ["Y", 0.394, 0.6166, 0.7567], ["Y", 0.6802, 0.632, 0.2695], ["O", 0.9521, 0.2363, 0.6285], ["O", 0.4435, 0.532, 0.2542], ["La", 0.6633, 0.0419, 0.3758], ["Y", 0.453, 0.3465, 0.7213], ["O", 0.8456, 0.852, 0.4663], ["La", 0.0846, 0.2994, 0.7314], ["O", 0.8192, 0.3726, 0.5282], ["O", 0.9595, 0.4556, 0.8927], ["O", 0.7098, 0.9633, 0.8969], ["Y", 0.7733, 0.6711, 0.7857], ["O", 0.4088, 0.9439, 0.368], ["O", 0.1444, 0.9636, 0.3228], ["O", 0.5762, 0.8086, 0.6003], ["O", 0.7941, 0.6697, 0.5705], ["Y", 0.3359, 0.9847, 0.2946], ["Y", 0.3449, 0.3362, 0.316], ["Y", 0.7593, 0.2289, 0.6649], ["O", 0.2381, 0.5285, 0.6849], ["Y", 0.9744, 0.9965, 0.2997], ["La", 0.0447, 0.7445, 0.3701], ["O", 0.3733, 0.6544, 0.4613], ["O", 0.2134, 0.7384, 0.2926], ["O", 0.6082, 0.3159, 0.6756], ["O", 0.1228, 0.2205, 0.2837], ["Y", 0.641, 0.2485, 0.2393], ["Y", 0.4486, 0.2137, 0.6011], ["O", 0.6187, 0.4318, 0.7961], ["O", 0.61, 0.7425, 0.7967], ["O", 0.5017, 0.2457, 0.515], ["O", 0.0222, 0.0586, 0.7406], ["La", 0.6857, 0.3839, 0.3574], ["Y", 0.6715, 0.4842, 0.5159], ["Y", 0.7371, 0.5577, 0.6469], ["O", 0.3819, 0.7859, 0.8124], ["O", 0.0278, 0.3178, 0.4376], ["La", 0.7706, 0.8936, 0.6589], ["O", 0.3491, 0.1564, 0.7748], ["Y", 0.7066, 0.689, 0.4047], ["O", 0.8997, 0.8667, 0.8321], ["Y", 0.6528, 0.157, 0.5135], ["O", 0.9275, 0.5375, 0.6475], ["O", 0.9052, 0.3602, 0.7298], ["O", 0.2174, 0.4024, 0.5552], ["O", 0.4592, 0.9384, 0.5091], ["O", 0.5903, 0.1171, 0.602], ["La", 0.1542, 0.389, 0.8744], ["La", 0.0042, 0.8434, 0.5313], ["La", 0.1368, 0.9656, 0.6823], ["O", 0.2754, 0.6832, 0.5749], ["O", 0.9602, 0.2325, 0.8193], ["O", 0.7462, 0.2156, 0.3034], ["La", 0.7953, 0.9985, 0.8009], ["O", 0.7964, 0.5532, 0.4339], ["La", 0.4192, 0.9838, 0.7686], ["O", 0.5567, 0.5685, 0.4745], ["O", 0.2752, 0.2297, 0.6554], ["O", 0.1608, 0.5269, 0.7962], ["La", 0.2942, 0.4103, 0.46], ["O", 0.9043, 0.0798, 0.3634], ["H", 0.5081, 0.9317, 0.2197], ["H", 0.1599, 0.6795, 0.2627], ["H", 0.748, 0.916, 0.2198], ["H", 0.3901, 0.5314, 0.2233], ["H", 0.6394, 0.0766, 0.8655], ["H", 0.9178, 0.4474, 0.9278], ["H", 0.7964, 0.9937, 0.9163], ["H", 0.2765, 0.0101, 0.9086]]}, "definitions": "The barrier for holes is the channel's valence edge less the insulator's, and that for electrons is the insulator's conduction edge less the channel's. By our own rule, the glass's valence edge passes over one filled level for every 20 anions, which in oxides usually puts it 0.2 to 0.7 eV under the highest, and with nitrogen can put it further. Its conduction edge passes over up to as many empty levels that are spread over fewer than ten atoms.", "run_times": ["r²SCAN and HSE06 on the channel in our DFT code, 2 runs (3 to 12 atoms): 22 to 28 s each on 16 vCPUs (AMD EPYC, Intel Xeon).", "melt, quench and vibrations of the glass with PET-MAD, 6 runs (95 atoms): 1,310 to 1,797 s each on 4 vCPUs (AMD EPYC).", "r²SCAN relaxation of the glass in our DFT code, 6 runs (95 atoms): 314 to 618 s each on 16 vCPUs (AMD EPYC, Intel Xeon).", "levels of the glass in our DFT code, once with HSE06 and twice with dielectric-dependent PBE0, 6 runs (95 atoms): 247 to 301 s each on 16 vCPUs (AMD EPYC).", "melt and quench of the film with PET-MAD, 16 runs (117 atoms): 1,186 to 2,096 s each on 4 vCPUs (AMD EPYC).", "relaxation of the sheet on the film with PET-MAD and D3, 16 runs (153 atoms): 379 to 645 s each on 4 vCPUs (AMD EPYC).", "r²SCAN+rVV10 relaxation of the stack in our DFT code, 16 runs (153 atoms): 76 to 275 s each on 16 vCPUs (AMD EPYC, Intel Xeon)."]}